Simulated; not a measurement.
{"series": "added N, on bare Mo(110)", "what_changes": "the coverage", "about": "These values are gathered from the members' own records, and the series may have further members that aren't given here. A pair of members is compared in the methods that have both. The methods disagree on it if two put it in opposite orders, each by more than any stated margin, and it's otherwise too close to tell if one is within that margin. Signs are counted likewise. A percentage is null where the mean size is within the margin. Agreement between methods doesn't show that they're right.", "quantities": [{"quantity": "the mean energy of 1/2 N₂(g) → N(surface), in eV", "methods_and_checks": ["r²SCAN+rVV10, on the lowest structures that a search on learned potentials and DFT's relaxations found. A mean or a change counts from the starting surface. RPBE and rev-vdW-DF2 are single points on the r²SCAN+rVV10 structures and lattice, and of those only rev-vdW-DF2 has dispersion. The cell keeps the untreated lattice, so a modified layer can be strained. Energies have no zero-point, thermal or spin–orbit terms, and none is a barrier. Against measurements, r²SCAN+rVV10 overbound atoms on metals by a mean 12% of their bonds (28% for halogens), where RPBE erred by 5%, and its shifts of levels were off by 38%. Both missed our marks."], "members": [{"member": "1.2 per nm², or 1/12 for each (1×1) cell of the unreconstructed face", "note": "The added atoms lie on the surface, and break none of its back bonds.", "r²SCAN+rVV10": -1.88, "RPBE": -1.3, "rev-vdW-DF2": -1.7}, {"member": "3.6 per nm², or 1/4 for each (1×1) cell of the unreconstructed face", "note": "The added atoms lie on the surface, and break none of its back bonds.", "r²SCAN+rVV10": -2.06, "RPBE": -1.48, "rev-vdW-DF2": -1.88}, {"member": "4.8 per nm², or 1/3 for each (1×1) cell of the unreconstructed face", "note": "The added atoms lie on the surface, and break none of its back bonds.", "r²SCAN+rVV10": -2.02, "RPBE": -1.42, "rev-vdW-DF2": -1.87}, {"member": "7.2 per nm², or 1/2 for each (1×1) cell of the unreconstructed face", "note": "The added atoms lie on the surface, and break none of its back bonds.", "r²SCAN+rVV10": -1.92, "RPBE": -1.32, "rev-vdW-DF2": -1.77}, {"member": "10.7 per nm², or 3/4 for each (1×1) cell of the unreconstructed face", "note": "Back bonds broken in the cell: 7. Added atoms that lie beneath a neighbour: 4. Atoms other than H, N, O, S and halogens that lie over 1.2 Å from the starting places that they best match: 2 Mo (up to 4.6 Å; 1 lifted by over 1.5 Å, and at most 2.2). New bonds among the surface's own atoms: 2 Mo–Mo.", "r²SCAN+rVV10": -1.69, "RPBE": -1.14, "rev-vdW-DF2": -1.59}, {"member": "14.3 per nm², or 1 for each (1×1) cell of the unreconstructed face", "note": "Back bonds broken in the cell: 8. Added atoms that lie beneath a neighbour: 5. Atoms other than H, N, O, S and halogens that lie over 1.2 Å from the starting places that they best match: 2 Mo (up to 4.7 Å; 1 lifted by over 1.5 Å, and at most 2.3). New bonds among the surface's own atoms: 2 Mo–Mo.", "r²SCAN+rVV10": -1.45, "RPBE": -0.88, "rev-vdW-DF2": -1.37}], "agreement": {"margin": 0.03, "all methods": {"on_each_member's_sign": {"agree": 6, "disagree": 0}, "on_each_pair's_order": {"agree": 13, "disagree": 0, "too_close_to_tell": 2}}, "RPBE against r²SCAN+rVV10": {"on_each_member's_sign": {"agree": 6, "disagree": 0}, "on_each_pair's_order": {"agree": 14, "disagree": 0, "too_close_to_tell": 1}, "mean_difference": 0.58, "mean_absolute_difference_as_percent_of_the_mean_size": 31.6, "mean_absolute_difference_in_changes_between_members_as_percent_of_their_mean_size": 8.3}, "rev-vdW-DF2 against r²SCAN+rVV10": {"on_each_member's_sign": {"agree": 6, "disagree": 0}, "on_each_pair's_order": {"agree": 14, "disagree": 0, "too_close_to_tell": 1}, "mean_difference": 0.14, "mean_absolute_difference_as_percent_of_the_mean_size": 7.6, "mean_absolute_difference_in_changes_between_members_as_percent_of_their_mean_size": 18.1}}}, {"quantity": "the change of the work function, in eV", "methods_and_checks": [{"for": ["1.2 per nm², or 1/12 for each (1×1) cell of the unreconstructed face", "3.6 per nm², or 1/4 for each (1×1) cell of the unreconstructed face", "4.8 per nm², or 1/3 for each (1×1) cell of the unreconstructed face", "7.2 per nm², or 1/2 for each (1×1) cell of the unreconstructed face"], "about": "r²SCAN+rVV10, on the lowest structures that a search on learned potentials and DFT's relaxations found. A mean or a change counts from the starting surface. RPBE and rev-vdW-DF2 are single points on the r²SCAN+rVV10 structures and lattice, and of those only rev-vdW-DF2 has dispersion. The cell keeps the untreated lattice, so a modified layer can be strained. Energies have no zero-point, thermal or spin–orbit terms, and none is a barrier. Against measurements, r²SCAN+rVV10 overbound atoms on metals by a mean 12% of their bonds (28% for halogens), where RPBE erred by 5%, and its shifts of levels were off by 38%. Both missed our marks."}, {"for": ["10.7 per nm², or 3/4 for each (1×1) cell of the unreconstructed face", "14.3 per nm², or 1 for each (1×1) cell of the unreconstructed face"], "about": "r²SCAN+rVV10, on the lowest structures that a search on learned potentials and DFT's relaxations found. A mean or a change counts from the starting surface. RPBE and rev-vdW-DF2 are single points on the r²SCAN+rVV10 structures and lattice, and of those only rev-vdW-DF2 has dispersion. The cell keeps the untreated lattice, so a modified layer can be strained. Energies have no zero-point, thermal or spin–orbit terms, and none is a barrier. Against measurements, r²SCAN+rVV10 overbound atoms on metals by a mean 12% of their bonds (28% for halogens), where RPBE erred by 5%, and its shifts of levels were off by 38%. Both missed our marks. A rebuilt layer's shift of levels depends on the structure that its search ended in, which all the methods share. In 76 such layers a second search moved it by a mean 22% (0.24 eV) in r²SCAN+rVV10, and by up to 2 eV, with a change of sign. It moved 78 plain overlayers' shifts by a mean 4%, and seven of those by 0.05 to 0.5 eV."}], "members": [{"member": "1.2 per nm², or 1/12 for each (1×1) cell of the unreconstructed face", "r²SCAN+rVV10": 0.11, "RPBE": 0.11, "rev-vdW-DF2": 0.12}, {"member": "3.6 per nm², or 1/4 for each (1×1) cell of the unreconstructed face", "r²SCAN+rVV10": 0.37, "RPBE": 0.38, "rev-vdW-DF2": 0.4}, {"member": "4.8 per nm², or 1/3 for each (1×1) cell of the unreconstructed face", "r²SCAN+rVV10": 0.26, "RPBE": 0.27, "rev-vdW-DF2": 0.29}, {"member": "7.2 per nm², or 1/2 for each (1×1) cell of the unreconstructed face", "r²SCAN+rVV10": 0.5, "RPBE": 0.53, "rev-vdW-DF2": 0.55}, {"member": "10.7 per nm², or 3/4 for each (1×1) cell of the unreconstructed face", "r²SCAN+rVV10": 0.0, "RPBE": 0.06, "rev-vdW-DF2": 0.09}, {"member": "14.3 per nm², or 1 for each (1×1) cell of the unreconstructed face", "r²SCAN+rVV10": 0.14, "RPBE": 0.2, "rev-vdW-DF2": 0.23}], "agreement": {"margin": 0.03, "all methods": {"on_each_member's_sign": {"agree": 5, "disagree": 0, "too_close_to_tell": 1}, "on_each_pair's_order": {"agree": 13, "disagree": 0, "too_close_to_tell": 2}}, "RPBE against r²SCAN+rVV10": {"on_each_member's_sign": {"agree": 5, "disagree": 0, "too_close_to_tell": 1}, "on_each_pair's_order": {"agree": 14, "disagree": 0, "too_close_to_tell": 1}, "mean_difference": 0.0283, "mean_absolute_difference_as_percent_of_the_mean_size": 12.3, "mean_absolute_difference_in_changes_between_members_as_percent_of_their_mean_size": 13.8}, "rev-vdW-DF2 against r²SCAN+rVV10": {"on_each_member's_sign": {"agree": 5, "disagree": 0, "too_close_to_tell": 1}, "on_each_pair's_order": {"agree": 13, "disagree": 0, "too_close_to_tell": 2}, "mean_difference": 0.05, "mean_absolute_difference_as_percent_of_the_mean_size": 21.7, "mean_absolute_difference_in_changes_between_members_as_percent_of_their_mean_size": 17.6}}}, {"quantity": "the energy to take off Mo(g), in eV", "methods_and_checks": ["r²SCAN+rVV10. Each value is one local removal from the lowest structure that a search found, with ligands from within 5 Å. What stays behind was only relaxed, so a value is an upper bound, and can jump by several eV between members with the atom that was within reach and how well its hole heals. All the methods share those structures, so their agreement doesn't make such a jump a trend in etching. None has been checked against a measurement. RPBE and rev-vdW-DF2 are single points on the r²SCAN+rVV10 structures and lattice, and of those only rev-vdW-DF2 has dispersion. The cell keeps the untreated lattice, so a modified layer can be strained. Energies have no zero-point, thermal or spin–orbit terms, and none is a barrier."], "members": [{"member": "1.2 per nm², or 1/12 for each (1×1) cell of the unreconstructed face", "note": "Bonds cut: 6 Mo–Mo and 1 Mo–N.", "r²SCAN+rVV10": 7.42, "RPBE": 6.93, "rev-vdW-DF2": 7.98}, {"member": "3.6 per nm², or 1/4 for each (1×1) cell of the unreconstructed face", "note": "Bonds cut: 6 Mo–Mo and 1 Mo–N.", "r²SCAN+rVV10": 7.25, "RPBE": 6.67, "rev-vdW-DF2": 7.86}, {"member": "4.8 per nm², or 1/3 for each (1×1) cell of the unreconstructed face", "note": "Bonds cut: 6 Mo–Mo and 1 Mo–N.", "r²SCAN+rVV10": 6.58, "RPBE": 5.99, "rev-vdW-DF2": 7.32}, {"member": "7.2 per nm², or 1/2 for each (1×1) cell of the unreconstructed face", "note": "Bonds cut: 7 Mo–Mo and 2 Mo–N.", "r²SCAN+rVV10": 6.33, "RPBE": 5.87, "rev-vdW-DF2": 6.98}, {"member": "10.7 per nm², or 3/4 for each (1×1) cell of the unreconstructed face", "note": "Bonds cut: 7 Mo–Mo and 2 Mo–N. With the rest in its lowest known form it would be 6.38 eV in r²SCAN+rVV10.", "r²SCAN+rVV10": 7.03, "RPBE": 6.49, "rev-vdW-DF2": 7.75}, {"member": "14.3 per nm², or 1 for each (1×1) cell of the unreconstructed face", "note": "Bonds cut: 6 Mo–Mo and 3 Mo–N.", "r²SCAN+rVV10": 6.6, "RPBE": 5.84, "rev-vdW-DF2": 7.39}], "agreement": {"margin": 0.03, "all methods": {"on_each_member's_sign": {"agree": 6, "disagree": 0}, "on_each_pair's_order": {"agree": 13, "disagree": 1, "too_close_to_tell": 1}}, "RPBE against r²SCAN+rVV10": {"on_each_member's_sign": {"agree": 6, "disagree": 0}, "on_each_pair's_order": {"agree": 13, "disagree": 0, "too_close_to_tell": 2}, "mean_difference": -0.57, "mean_absolute_difference_as_percent_of_the_mean_size": 8.3, "mean_absolute_difference_in_changes_between_members_as_percent_of_their_mean_size": 23.3}, "rev-vdW-DF2 against r²SCAN+rVV10": {"on_each_member's_sign": {"agree": 6, "disagree": 0}, "on_each_pair's_order": {"agree": 14, "disagree": 0, "too_close_to_tell": 1}, "mean_difference": 0.678, "mean_absolute_difference_as_percent_of_the_mean_size": 9.9, "mean_absolute_difference_in_changes_between_members_as_percent_of_their_mean_size": 20.4}}}]}